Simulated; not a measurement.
{"formula": "CuInHfS3", "space_group": "P2_1/m", "property": "elastic stiffness", "method": {"name": "r²SCAN, from the stresses under strains of about 1% with the atoms relaxed, at 0 K", "program": "dft", "known_error": "In our tests of r²SCAN on semiconductors and insulators without moments, the bulk modulus was typically 6% from the measured one (167 crystals), and the shear modulus 4%, mostly too high (57)."}, "notes": ["The constants are the independent ones, in Voigt's notation, with x along a and y in the plane of a and b.", "The first three moduli are a polycrystal's, as Hill's means of Reuss's and Voigt's bounds, and they give the sound speeds and the Debye temperature. The hydrostatic bulk modulus is a single crystal's, in the limit of zero pressure. The minimum conductivity is Cahill's estimate of what vibrations alone would carry in the same solid fully disordered, at high temperature, and isn't the crystal's.", "An elastically stable crystal can still have unstable vibrations.", "The values leave out spin–orbit coupling.", "The remaining notes are on the crystal's structure and ground state.", "r²SCAN puts Cu's and Ag's filled d levels too high, so such a compound's gap is typically 0.6 to 1.1 eV too narrow, and can close."], "caution": "Some of these results are doubtful; see the notes after them.", "values": {"bulk_modulus_GPa": 40.7, "shear_modulus_GPa": 17.2, "young_modulus_GPa": 45.3, "poisson_ratio": 0.31, "elastically_stable": true, "elastic_constants_GPa": {"C11": 41.6, "C12": 17.7, "C13": 36.0, "C22": 113, "C23": 28.9, "C33": 82.9, "C44": 29.8, "C55": 19.7, "C66": 15.5, "C15": -0.2, "C25": 0.3, "C35": 24.1, "C46": 5.7}, "density_g_per_cm3": 5.74, "hydrostatic_bulk_modulus_GPa": 36.5, "bulk_modulus_bounds_GPa": [36.5, 44.8], "shear_modulus_bounds_GPa": [11.1, 23.3], "universal_anisotropy_index": 5.7, "bulk_over_shear_modulus": 2.36, "young_moduli_along_x_y_z_GPa": [17.0, 97.8, 20.2], "linear_compressibilities_along_x_y_z_per_TPa": [19.4, 5.08, 2.84], "longitudinal_sound_speed_km_per_s": 3.33, "transverse_sound_speed_km_per_s": 1.73, "mean_sound_speed_km_per_s": 1.94, "debye_temperature_K": 207, "minimum_lattice_thermal_conductivity_W_per_m_K": 0.48}, "structure": {"cell": {"a": 7.821, "b": 3.697, "c": 9.82, "beta": 112.63}, "sites": [["Cu", "2e", 0.0753, 0.25, 0.1013], ["In", "2e", 0.2786, 0.25, 0.8087], ["Hf", "2e", 0.6941, 0.25, 0.6623], ["S", "2e", 0.0834, 0.25, 0.3378], ["S", "2e", 0.5529, 0.25, 0.3741], ["S", "2e", 0.7597, 0.25, 0.9316]], "relaxed_in": "r²SCAN", "starting_structure": "a calculated one from the Open Quantum Materials Database"}, "ground_state": {"method": "r²SCAN", "program": "dft", "energy_above_hull_meV_per_atom": 58, "magnetic_order": "none"}, "notes_on_the_results": {"notes": ["The crystal is so anisotropic that its polycrystal's shear modulus, and what follows from that, is only a rough guide."]}, "run_times": {"this_property": ["r²SCAN relaxation in a fixed cell for the elastic constants, 9 runs (12 atoms, 240 k-points): from 13 s (1 step) to 81 s (7 steps) on 16 vCPUs, summing to 7.0 min.", "r²SCAN single point for the elastic constants (12 atoms, 240 k-points): 11 s on 16 vCPUs (AMD EPYC).", "Together these used 1.9 vCPU-hours."]}}